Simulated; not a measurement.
{"formula": "Rb2PaUO6", "space_group": "P4/mmm", "property": "band gap", "method": {"name": "HSE06, without phonons or spin–orbit coupling", "program": "dft", "known_error": "We have no test on such magnets, and in our tests on four magnetic dioxides of actinides HSE06 missed the measured gap by 0.3 eV on average."}, "notes": ["Whether the gap is direct is judged in the zone of the magnetic cell, which is twice as large as the crystal's primitive cell and folds its bands.", "Spin–orbit coupling, which is left out, splits a partly filled f shell, and may change this gap markedly.", "The remaining notes are on the crystal's structure and ground state.", "Few compounds of Pa have been made, so a missing competing phase is likelier than usual.", "A partly filled 5f shell has several states in r²SCAN, and a calculation can end in one that is up to 0.1 eV per atom above the lowest, with another gap and another ranking of the magnetic orders.", "The ground state's moments on uranium are the spins alone, without the orbital moments that spin–orbit coupling brings. The real moments on uranium, and their order, may be quite different, or they may vanish.", "r²SCAN puts the filled 5f levels of uranium too high and the empty ones too low, so the real gap may be much wider than r²SCAN's, as it was by 1.5 to 2 eV in our tests of three dioxides.", "r²SCAN can choose the wrong magnetic order, or give one to a crystal that really has none."], "structure": {"cell": {"a": 4.358, "c": 8.712}, "sites": [["Rb", "2g", 0, 0, 0.254], ["Pa", "1c", 0.5, 0.5, 0], ["U", "1d", 0.5, 0.5, 0.5], ["O", "2e", 0, 0.5, 0.5], ["O", "2f", 0, 0.5, 0], ["O", "2h", 0.5, 0.5, 0.2525]], "relaxed_in": "r²SCAN", "starting_structure": "a calculated one from the Alexandria database"}, "values": {"band_gap_eV": 3.81, "gap_type": "direct", "least_direct_gap_eV": 3.81, "band_gap_with_spin_orbit_eV": null}, "ground_state": {"method": "r²SCAN", "program": "dft", "energy_above_hull_meV_per_atom": 1, "band_gap_eV": 1.67, "band_gap_with_spin_orbit_eV": 1.22, "magnetic_order": "antiferromagnetic"}, "notes_on_the_results": {"notes": ["HSE06 with spin–orbit coupling isn't set up here for magnets. The change that the coupling makes in r²SCAN would leave a gap of 3.36 eV, but what it does to this partly filled shell there needn't hold in HSE06."]}, "run_times": {"this_property": ["HSE06 single point with band energies, 2 runs (20 atoms, 32 k-points, bands at 2 k-points, spin-polarised): 2.6 to 3.5 min each on 16 vCPUs (AMD EPYC).", "PBEsol+U single point, 2 runs (20 atoms, 9 k-points, spin-polarised): 15 to 16 s each on 4 vCPUs (Intel Xeon).", "PBEsol+U search for the lowest filling of the orbitals (20 atoms, 9 k-points, spin-polarised, light settings): 30 s on 4 vCPUs (Intel Xeon).", "Together these used 1.7 vCPU-hours."]}}